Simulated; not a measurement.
{"formula": "K2SiF6", "space_group": "Fm-3m", "property": "surface energy and band edges", "of": {"face": "(1 1 1)", "termination": "K, with 3 F at 0.18 Å beneath it as cut"}, "method": {"name": "r²SCAN on a slab, with HSE06 for the band edges that are marked so", "program": "dft", "known_error": "In our tests on ten faces, ionisation energies were on average 0.4 eV off in HSE06 and 0.8 in r²SCAN, and up to 1.1 and 1.7 too low (MgO), and seven faces' affinities 0.3 and 0.4 eV off on average, and up to 0.9 and 1.2; the surface energy is untested."}, "notes": ["The cut breaks 21.4 K–F (2.86 Å) bonds per nm², for the two new faces together.", "The slab is bare and stoichiometric. A learned potential (PET-OMat) chose its cut and starting positions, from which r²SCAN relaxed it, with its middle held. A reconstruction may have been missed.", "The remaining notes are on the crystal's structure and ground state.", "The gap of a halide in r²SCAN is typically 25 to 35% too narrow, by our tests."], "caution": "Some of these results are doubtful; see the notes after them.", "structure": {"cell": {"a": 8.041}, "sites": [["K", "8c", 0.25, 0.25, 0.25], ["Si", "4a", 0, 0, 0], ["F", "24e", 0.2109, 0, 0]], "relaxed_in": "r²SCAN", "starting_structure": "a measured one from the Crystallography Open Database", "slab": {"atoms": 45, "thickness_A": 23.2, "surface_cell": {"a": 5.69, "b": 5.69, "gamma": 120.0}}}, "values": {"surface_energy_J_per_m2": 0.15, "ionisation_energy_eV": 8.33, "electron_affinity_eV": -0.26, "ionisation_energy_hse06_eV": 9.48, "electron_affinity_hse06_eV": -0.43, "tensile_surface_stress_averaged_over_directions_N_per_m": 0.3, "outer_atoms_move_out_from_slab_middle_A": {"K": -0.13}}, "ground_state": {"method": "r²SCAN", "program": "dft", "energy_above_hull_meV_per_atom": 0, "magnetic_order": "none"}, "notes_on_the_results": {"notes": ["The gap is wider than any in our tests, so the band edges may be off by more than in those."]}, "run_times": {"this_property": ["The learned potential PET-OMat, first guess at the structure, which DFT may not use (9 atoms): 10 s on 4 vCPUs (Intel Xeon).", "The learned potential PET-OMat, screening and relaxations of candidate slabs, 3 runs (at most 128 atoms): from 48 s (1 face) to 6.2 min (9 faces) on 16 vCPUs (AMD EPYC), summing to 8.8 min.", "r²SCAN relaxation in a fixed cell (27 atoms, 9 k-points, cell with vacuum, 5 steps): 24 s on 4 vCPUs (Intel Xeon).", "r²SCAN relaxation in a fixed cell, 5 runs (cell with vacuum): from 7 s (45 atoms, 9 k-points, 3 steps) to 36 s (54 atoms, 6 k-points, 10 steps) on 16 vCPUs, summing to 97 s.", "r²SCAN single point, 9 runs: from 6 s (9 atoms, 96 k-points) to 40 s (36 atoms, 12 k-points, cell with vacuum) on 4 vCPUs (Intel Xeon), summing to 3.4 min.", "r²SCAN single point, 3 runs (cell with vacuum): from 19 s (54 atoms, 8 k-points) to 39 s (81 atoms, 8 k-points) on 16 vCPUs, summing to 85 s.", "r²SCAN single point with band energies, 3 runs (cell with vacuum): from 22 s (54 atoms, 12 k-points, bands at 22 k-points) to 2.3 min (81 atoms, 8 k-points, bands at 18 k-points) on 16 vCPUs, summing to 3.1 min.", "r²SCAN single point with band energies (9 atoms, 4×4×4 k-mesh, bands at 1 k-point): 5 s on 4 vCPUs (Intel Xeon).", "HSE06 single point (9 atoms, 4×4×4 k-mesh): 5 s on 16 vCPUs (AMD EPYC).", "HSE06 single point, 3 runs (cell with vacuum): from 19 s (36 atoms, 6 k-points) to 38 s (54 atoms, 3 k-points) on 16 vCPUs, summing to 88 s.", "Together these used 4.7 vCPU-hours.", "These runs were for 3 cuts of its faces together."]}}